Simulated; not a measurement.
{"formula": "Cs2MoO2S2", "space_group": "P2_1/c", "property": "relaxed structure and formation energy", "method": {"name": "r²SCAN+rVV10", "program": "dft", "known_error": "On compounds with a large volume per atom in our tests, it missed measured formation enthalpies by 0.06 eV per atom and volumes by 1.7% on average. Its competing phases and elements may have used one too. Put on one zero, their energies agreed within 0.13 meV per atom in nine of ten, but about one magnetic run in fifty ended in another state."}, "notes": ["A learned potential took the relaxation's first steps, and DFT finished it. No distortion of lower symmetry was looked for, except any that an order of spins or orbitals brings, so the crystal may be unstable against one.", "The hull is built from a list of measured and predicted phases of these elements, in the same method. Most of those were relaxed by a learned potential and then loosely by DFT, which in a few left the potential's cell as it was.", "In our tests the cohesive energies of 22 transition metals missed by 0.4 eV per atom on average, and a compound carries its elements' errors in proportion.", "A label such as Cs1 counts that element's sites, in the structure's order.", "The formation energy is relative to bcc Cs, bcc Mo, O₂ molecules and orthorhombic S₈.", "The gap in r²SCAN+rVV10 is typically 20 to 30% too narrow, by our tests."], "structure": {"cell": {"a": 7.014, "b": 8.845, "c": 14.189, "beta": 116.24}, "sites": [["Cs", "4e", 0.1563, 0.1953, 0.4495], ["Cs", "4e", 0.3418, 0.52, 0.6968], ["Mo", "4e", 0.2222, 0.7189, 0.4131], ["O", "4e", 0.151, 0.5411, 0.4396], ["O", "4e", 0.408, 0.7088, 0.3626], ["S", "4e", 0.0667, 0.1578, 0.6972], ["S", "4e", 0.366, 0.6544, 0.0638]], "relaxed_in": "r²SCAN+rVV10", "before_relaxation": {"source": "a calculated one from the Materials Cloud three-dimensional crystals database, as copied in the data set Massive Atomic Diversity", "space_group": "P2_1/c", "cell": {"a": 7.022, "b": 8.841, "c": 14.113, "beta": 115.03}, "sites": [["Cs", "4e", 0.1648, 0.1881, 0.45], ["Cs", "4e", 0.3317, 0.5164, 0.697], ["Mo", "4e", 0.2289, 0.7138, 0.4161], ["O", "4e", 0.1565, 0.5338, 0.4397], ["O", "4e", 0.4206, 0.7075, 0.3677], ["S", "4e", 0.0532, 0.1638, 0.6945], ["S", "4e", 0.3599, 0.6607, 0.0667]]}}, "values": {"formation_energy_eV_per_atom": -1.756, "energy_above_hull_meV_per_atom": 7, "cohesive_energy_eV_per_atom": 4.53, "band_gap_eV": 2.69, "gap_is_direct": false, "least_direct_gap_eV": 2.71, "density_g_per_cm3": 3.85, "volume_Å3_per_atom": 28.2, "magnetic_order": "none", "dimensions_of_bonding": 3, "is_polar": false, "nearest_neighbours_Å": {"Mo–O": 1.74, "Mo–S": 2.22, "Cs–O": 3.03}, "neighbours": {"Cs1": "2 O at 3.06 and 3.16 Å and 6 S at 3.46 to 3.85 Å [1 more O at 3.94 Å]", "Cs2": "4 O at 3.03 to 3.29 Å and 5 S at 3.46 to 3.97 Å", "Mo": "2 O at 1.74 and 1.75 Å (112° apart) and 2 S at 2.22 Å [MoO₂S₂ tetrahedron]", "O1 and O2": "1 Mo at 1.74 to 1.75 Å and 3 Cs at 3.03 to 3.29 Å", "S1": "1 Mo at 2.22 Å and 6 Cs at 3.59 to 3.97 Å", "S2": "1 Mo at 2.22 Å and 5 Cs at 3.46 to 3.60 Å"}, "shortest_distances_of_other_pairs_Å": {"Cs–Mo": 3.98}, "lowest_mixture_of_other_formulas": [{"formula": "Cs2MoO4", "space_group": "Pnma", "share_of_atoms": 0.5, "formation_energy_eV_per_atom": -2.323, "structure_is_from": "the Materials Project"}, {"formula": "Cs2MoS4", "space_group": "Pnma", "share_of_atoms": 0.5, "formation_energy_eV_per_atom": -1.189, "structure_is_from": "the Materials Project"}], "energy_above_that_mixture_meV_per_atom": 0}, "notes_on_the_results": {"notes": ["The crystal lies 7 meV per atom above another structure of this formula, one from the Materials Project in space group C2/c. That structure has a formation energy of −1.763 eV per atom and 27.8 Å³ per atom, and is listed with 14 atoms in its primitive cell. On its own mesh of k-points, that structure's gap is 2.5 eV in r²SCAN+rVV10. The Materials Project or the COD lists a sample in that space group.", "No moments survive from a start with parallel spins.", "The band gap is indirect, from Γ to the zone-boundary point k = (0.5, 0, 0). The least direct gap lies at a point near k = (0.12, 0, −0.24). Here k is in the reciprocal axes of the conventional cell."]}, "run_times": {"relaxation_and_ground_state": ["The learned potential PET-MAD, first guess at the structure, which DFT may not use (28 atoms): 14 s on 4 vCPUs (AMD EPYC).", "r²SCAN+rVV10 single point, 2 runs (28 atoms): 10 s (12 k-points, spin-polarised) and 16 s (48 k-points) on 16 vCPUs (AMD EPYC).", "r²SCAN+rVV10 relaxation (28 atoms, 12 k-points, 6 steps): 17 s on 16 vCPUs (AMD EPYC).", "r²SCAN+rVV10 single point with band energies, 2 runs (28 atoms, 18 k-points): 17 s (bands at 24 k-points) and 24 s (bands at 55 k-points) on 16 vCPUs (AMD EPYC).", "Together these used 23 vCPU-minutes."]}}